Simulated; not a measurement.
{"formula": "Na2CeCuCl8", "space_group": "P-1", "property": "effective masses", "method": {"name": "r²SCAN+rVV10 without spin–orbit coupling or phonons, as the bare bands' conductivity masses, averaged over each edge's carriers at 300 K", "program": "The DFT code and BoltzTraP2 26.3.1"}, "notes": ["A carrier's mass is the harmonic mean over directions.", "The distance to the next band is the least at one k-point, among the states within 0.1 eV of the edge.", "The moments are held in their order, which a real crystal may have lost at 300 K. Another order, even of nearly the same energy, can halve or double a heavy mass.", "Values are capped at 50 mₑ. A heavier mass is only rough, and the interpolation's noise can make it far too light.", "The remaining notes are on the crystal's structure and ground state.", "r²SCAN binds monovalent Cu in halides too weakly against divalent Cu and the metal, by 0.3 to 0.5 eV for each Cu atom in our tests against measurement. So it makes the real CuCl, CuBr and CuI unstable, and halides with less Cu too stable.", "Without a U, the gap in r²SCAN+rVV10 of a compound with moments on an open d shell can be several times too narrow.", "r²SCAN+rVV10 can choose the wrong magnetic order, or give one to a crystal that really has none."], "caution": "Some of these results are doubtful; see the notes after them.", "values": {"electron_mass_mₑ": "over 50", "electron_masses_by_direction_mₑ": {"at 5° from the normal to the ab plane": "over 50", "at 3° from b": "over 50", "normal to the bc plane": "over 50"}, "electron_density_of_states_mass_mₑ": 37, "effective_density_of_conduction_states_at_300_K_per_cm3": 5.7e+21, "distance_to_the_next_conduction_band_of_its_spin_eV": 0.01, "hole_mass_mₑ": 15, "hole_masses_by_direction_mₑ": {"at 18° from the normal to the ac plane": 8.4, "normal to the ab plane": 20, "at 17° from a": 29}, "hole_density_of_states_mass_mₑ": 9.6, "effective_density_of_valence_states_at_300_K_per_cm3": 7.5e+20, "distance_to_the_next_valence_band_of_its_spin_eV": 0.0}, "structure": {"cell": {"a": 6.104, "b": 6.32, "c": 7.888, "alpha": 86.11, "beta": 85.85, "gamma": 85.48}, "sites": [["Na", "2i", 0.483, 0.48, 0.2726], ["Ce", "1a", 0, 0, 0], ["Cu", "1b", 0, 0, 0.5], ["Cl", "2i", 0.2119, 0.1348, 0.2596], ["Cl", "2i", 0.2215, 0.6988, 0.5069], ["Cl", "2i", 0.2528, 0.6494, 0.0039], ["Cl", "2i", 0.2579, 0.1642, 0.7593]], "relaxed_in": "r²SCAN+rVV10", "starting_structure": "a calculated one from the Alexandria database"}, "ground_state": {"method": "r²SCAN+rVV10", "program": "dft", "energy_above_hull_meV_per_atom": 53, "magnetic_order": "antiferromagnetic"}, "notes_on_the_results": {"notes": ["Electrons: 170 mₑ at 5° from the normal to the ab plane, 1100 at 3° from b and 12000 normal to the bc plane, with a harmonic mean of 440. Their density-of-states mass, with all bands and valleys, is 37.3 mₑ. At the edge's own wavevector, the next band of its spin lies 0.01 eV higher. Among the states within 0.1 eV of the edge, that vertical distance is no smaller.", "The gap of these bands, 1.04 eV, is well under HSE06's, 2.39, but HSE06 can overstate the gaps of such compounds, so either may be the nearer.", "The conduction band may be cerium's 4f, which r²SCAN misplaces.", "The magnetic cell is twice as large as the crystal's primitive cell. That folds the bands, so the next band can be the same one, brought from another wavevector."], "on_the_method": {"known_error": "We have no test on magnets or on bands as narrow as its electrons' and holes', whose masses depend strongly on the functional, and whose real carriers often hop as small polarons."}}, "run_times": {"this_property": ["r²SCAN+rVV10 single point with band energies, 8 runs (24 atoms, 72 k-points, spin-polarised): from 15 s (bands at 1 k-point) to 2.4 min (bands at 160 k-points) on 16 vCPUs, summing to 9.1 min.", "BoltzTraP2, band interpolation and Boltzmann transport (24 atoms, 44 bands, 319 irreducible k-points): 10 s on 4 vCPUs (AMD EPYC).", "Together these used 2.4 vCPU-hours."]}}